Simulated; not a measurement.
{"formula": "YSc2N3", "space_group": "P-3m1", "property": "point defect", "of": {"defect": "N vacancy", "site": ["N", "1b", 0, 0, 0.5]}, "method": {"name": "DD-RSH-CAM supercell at one k-point, with the atoms held where r²SCAN left them after a search in PBEsol, and corrected for its size", "program": "VASP 6.6.1, with our DFT code for the band gap and the permittivities, our DFT code for the step to the valence-band top, and pydefect 0.10.1 for the correction", "known_error": "Seven anion vacancies' levels were 0.2 eV from measured ones on average. Any check of this hybrid's levels against measurement, here or in the notes, used r²SCAN's step from the supercell's highest filled level to the valence-band top. None was repeated with the hybrid's own step, which is used here. That step is calculated in our DFT code, and is taken to be the same in VASP."}, "caution": "Some of these results are doubtful; see the notes after them.", "structure": {"cell": {"a": 3.278, "c": 8.029}, "sites": [["Y", "1a", 0, 0, 0], ["Sc", "2d", "1/3", "2/3", 0.3404], ["N", "1b", 0, 0, 0.5], ["N", "2d", "1/3", "2/3", 0.8198]], "relaxed_in": "r²SCAN", "starting_structure": "a calculated one from the Open Quantum Materials Database"}, "values": {"host_band_gap_eV": 0.92, "stable_charges": null, "transition_levels": [{"charges": "+3/+2", "above_valence_band_eV": 0.08, "below_conduction_band_eV": 0.84}, {"charges": "+2/+1", "above_valence_band_eV": null, "below_conduction_band_eV": null}, {"charges": "+1/0", "above_valence_band_eV": null, "below_conduction_band_eV": null}]}, "ground_state": {"method": "r²SCAN", "program": "our DFT code", "energy_above_hull_meV_per_atom": 54, "magnetic_order": "none"}, "notes_on_the_results": {"notes": ["Charges from +3 to +1 were calculated, in a supercell of 54 atoms whose images lie 9.8 Å apart. There, at one mean-value k-point, away from Γ, VASP relaxed six defect structures with PBEsol, and then, with r²SCAN, the best at each charge that the defect held. A relaxation stops, often at its first step in the second functional, once it is predicted to gain under 4 meV more in the first or 8 meV in the second, and that gain is counted. One that runs out of steps may have up to 50 meV left. The size correction (after Kumagai and Oba) uses a static permittivity of 59. Of two sites it is on the one that is lowest at a charge of +3, by 0.11 eV in PBEsol. Its other charges were started only there, and on another site its levels may differ.", "VASP then ran DD-RSH-CAM on three of the defect's structures and on the perfect cell, with the atoms held. Those are the states that were stable in r²SCAN or might become so, and the hybrid hasn't tested any other charge. The valence-band top is the perfect cell's highest level, moved by DD-RSH-CAM's own step from its k-point to the true top, and the gap of 0.9 eV is DD-RSH-CAM's by our DFT code. The step from the perfect cell's highest filled level to the valence-band top is 0.49 eV, by two DD-RSH-CAM runs in our DFT code on r²SCAN's structures: the perfect supercell at its one k-point, and the crystal's own cell on a k-mesh. Having only one k-point shifts that level, usually downwards through the exact exchange, and counting the step from it cancels that error. DD-RSH-CAM's share of exact exchange falls from 100% at short range to 10% at long range, which is the inverse of the crystal's electronic permittivity, and is half way between at 0.3 Å.", "As the Fermi level rises through the gap, the defect's charge seems to go from +3 to +2, then +1, then 0. (+3/+2) lies 0.08 eV above the valence-band top and 0.84 eV below the conduction-band bottom. (+2/+1) isn't settled: at a charge of +1, a further electron may well be held like the one before it, but this method can't show by how much. (+1/0) isn't settled: at a charge of +1, a further electron may well be held like the one before it, but this method can't show by how much. It isn't known whether the defect can turn negative.", "Counting from the valence-band top, the study from r²SCAN's energies, in HSE06's gap of 0.9 eV, has (+3/+2) at 0.13 eV; (+2/+1) not settled; (+1/0) not settled. That puts (+3/+2) 0.79 eV below HSE06's conduction-band bottom. Not all of that study's levels are settled.", "At a charge of +3, its 6 nearest Sc (at first 2.29 Å away) move about 0.2 Å outwards. At a charge of +2, with one unpaired electron and 76% of the atoms' spin on six Sc, its 6 nearest Sc (at first 2.29 Å away) move about 0.15 Å outwards.", "That near the valence-band top, and at so high a charge, (+3/+2) may not lie in the gap at all, given the error of the correction for the cell's size.", "These further numbers aren't settled. By DD-RSH-CAM's own states, at +3, +2 and +1, (+2/+1) lies 0.03 eV inside the conduction band.", "The remaining notes are on the crystal's structure and ground state.", "In r²SCAN, a gap as narrow as this crystal's is often half the real one, or less."]}, "run_times": {"this_property": ["Our DFT code, r²SCAN DFPT permittivity and Born charges with their ground state (6 atoms, 400 k-points, 1,176-point k-mesh for the density and further k-points of its own for the field's response): 17 s on 16 vCPUs (AMD EPYC).", "Our DFT code, RPA@r²SCAN dielectric matrix at one q-point with its ground state (6 atoms, 9 k-points, 671 empty bands, 150 eV screening cutoff): 7 s on 4 vCPUs (AMD EPYC).", "Our DFT code, DD-RSH-CAM single point (6 atoms, 243 k-points): 18 s on 16 vCPUs (AMD EPYC).", "Our DFT code, DD-RSH-CAM's screened stand-in single point with band energies (6 atoms, 243 k-points, bands at 1 k-point): 28 s on 16 vCPUs (AMD EPYC).", "Our DFT code, r²SCAN single point (6 atoms, 144 k-points): 7 s on 4 vCPUs (Intel Xeon Platinum 8488C).", "Our DFT code, HSE06 single point with band energies (6 atoms, 243 k-points, bands at 1 k-point): 19 s on 16 vCPUs (AMD EPYC).", "Our DFT code, r²SCAN single point with band energies (6 atoms, 243 k-points, bands at 4 k-points): 4 s on 4 vCPUs (Intel Xeon 6975P-C).", "Our DFT code, r²SCAN DFPT Γ-point phonons, permittivity and Born charges with their ground state (6 atoms, 400 k-points, 1,176-point k-mesh for the density and further k-points of its own for the field's response): 26 s on 16 vCPUs (AMD EPYC).", "pydefect, finite-size charge corrections, 12 runs: 2 to 4 s each on 4 vCPUs, summing to 29 s.", "Our DFT code, DD-RSH-CAM single point of the perfect supercell for the step to the valence-band top (54 atoms, 1 k-point): 19 s on 16 vCPUs (Intel Xeon).", "Our DFT code, DD-RSH-CAM single point with band edges for the step to the valence-band top (6 atoms, 243 k-points): 17 s on 16 vCPUs (Intel Xeon).", "Its runs, timed or not, include those on the perfect crystal, and the semilocal search for the defect's structures."]}}